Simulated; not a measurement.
{"formula": "LaYPt4Sn2", "space_group": "P-6m2", "property": "relaxed structure and formation energy", "method": {"name": "r²SCAN", "program": "our DFT code", "known_error": "On alloys and other crystals with few anions or none in our tests, it missed measured formation enthalpies by 0.05 eV per atom and volumes by 1.5% on average. Its competing phases and elements may have used any of our builds. Put on one zero, their energies agreed within 0.13 meV per atom in nine of ten, but about one magnetic run in fifty ended in another state."}, "notes": ["A learned potential took the relaxation's first steps, and DFT finished it. No distortion of lower symmetry was looked for, except any that an order of spins or orbitals brings, so the crystal may be unstable against one.", "The values with spin–orbit coupling rest on a further run, with no atom moved. All the others leave it out. In our tests on six compounds, our DFT code and VASP differed by 0.01 eV per atom on average in the coupling's effect on the formation energy.", "The hull is built from a list of measured and predicted phases of these elements, in the same method. Most of those were relaxed by a learned potential and then loosely by DFT, which in a few left the potential's cell as it was.", "In our tests the cohesive energies of 22 transition metals missed by 0.4 eV per atom on average, and a compound carries its elements' errors in proportion.", "The states at the Fermi level are averaged over about 0.1 eV.", "A label such as Pt1 counts that element's sites, in the structure's order.", "Our list of phases has no other structure of this formula, so none was compared.", "r²SCAN puts grey tin, the reference for Sn, about 0.1 eV per atom too far below white tin, the metal (against the real difference in Mehl et al., arXiv:2010.07168). So a metal's formation energy can be about 0.1 eV too high for each Sn atom, as our fit to measured intermetallics also finds, with a wide scatter. That changes its energy above the hull only where elemental Sn is a competing phase."], "structure": {"cell": {"a": 4.569, "c": 9.356}, "sites": [["La", "1a", 0, 0, 0], ["Y", "1d", "1/3", "2/3", 0.5], ["Pt", "2g", 0, 0, 0.344], ["Pt", "2h", "1/3", "2/3", 0.1762], ["Sn", "2i", "2/3", "1/3", 0.2595]], "relaxed_in": "r²SCAN", "before_relaxation": {"source": "a calculated one from the Open Quantum Materials Database", "space_group": "P-6m2", "cell": {"a": 4.611, "c": 9.295}, "sites": [["La", "1a", 0, 0, 0], ["Y", "1d", "1/3", "2/3", 0.5], ["Pt", "2g", 0, 0, 0.3439], ["Pt", "2h", "1/3", "2/3", 0.1713], ["Sn", "2i", "2/3", "1/3", 0.2602]]}}, "values": {"formation_energy_eV_per_atom": -1.036, "energy_above_hull_meV_per_atom": 39, "cohesive_energy_eV_per_atom": 5.7, "band_gap_eV": 0.0, "states_at_fermi_level_per_eV_per_atom": 0.47, "unenhanced_sommerfeld_coefficient_mJ_per_K2_per_mol_of_atoms": 1.12, "density_g_per_cm3": 12.23, "volume_Å3_per_atom": 21.14, "magnetic_order": "none", "formation_energy_with_spin_orbit_eV_per_atom": -1.004, "band_gap_with_spin_orbit_eV": 0.0, "states_at_fermi_level_with_spin_orbit_per_eV_per_atom": 0.49, "dimensions_of_bonding": 3, "is_polar": false, "nearest_neighbours_Å": {"Pt–Sn": 2.75, "Y–Pt": 3.01, "La–Pt": 3.11}, "neighbours": {"La": "8 Pt (6 at 3.11 and 2 at 3.22 Å) and 6 Sn at 3.58 Å", "Y": "8 Pt (6 at 3.01 and 2 at 3.03 Å) and 6 Sn at 3.47 Å", "Pt1": "3 Sn at 2.75 Å, 4 Pt (1 at 2.92 and 3 at 3.07 Å), 3 Y at 3.01 Å and 1 La at 3.22 Å", "Pt2": "3 Sn at 2.75 Å, 1 Y at 3.03 Å, 4 Pt (3 at 3.07 and 1 at 3.30 Å) and 3 La at 3.11 Å", "Sn": "6 Pt at 2.75 Å, 3 Y at 3.47 Å and 3 La at 3.58 Å"}, "lowest_mixture_of_other_formulas": [{"formula": "LaPt2Sn2", "space_group": "P2_1/c", "share_of_atoms": 0.625, "formation_energy_eV_per_atom": -0.991, "structure_is_by_analogy": true}, {"formula": "YPt2", "space_group": "Cmcm", "share_of_atoms": 0.375, "formation_energy_eV_per_atom": -1.216, "structure_is_from": "our own calculations"}], "energy_above_that_mixture_meV_per_atom": 39}, "notes_on_the_results": {"notes": ["The formation energy is relative to double hcp La, hcp Y (ferromagnetic in r²SCAN, unlike the real metal; the moments lower that metal by about 40 meV per Y atom), fcc Pt and grey Sn.", "The YPt₂ in the mixture lies 45 meV per atom below a measured form, which is in space group Fd-3m (COD 2310882).", "No lower state came from starting with parallel spins."]}, "run_times": {"relaxation_and_ground_state": ["The learned potential PET-MAD, first guess at the structure, which DFT may not use (8 atoms): 15 s on 4 vCPUs (AMD EPYC).", "Our DFT code, r²SCAN single point, 5 runs (8 atoms): from 10 s (75 k-points, spin-polarised) to 23 s (726 k-points) on 4 vCPUs (AMD EPYC), summing to 78 s.", "Our DFT code, r²SCAN relaxation (8 atoms, 256 k-points, 5 steps): 24 s on 4 vCPUs (AMD EPYC).", "Our DFT code, r²SCAN relaxation (8 atoms, 726 k-points, 4 steps): 15 s on 16 vCPUs (AMD EPYC).", "Our DFT code, r²SCAN single point with band energies (8 atoms, 405 k-points, bands at 128 k-points): 29 s on 4 vCPUs (AMD EPYC).", "Our DFT code, r²SCAN single point with density of states (8 atoms, 147 k-points, 1,176-point k-mesh for the density of states): 18 s on 4 vCPUs (AMD EPYC).", "Our DFT code, r²SCAN+SOC single point with density of states (8 atoms, 147 k-points, 1,176-point k-mesh for the density of states): 13 s on 16 vCPUs (AMD EPYC).", "Together these used 18 vCPU-minutes."]}}